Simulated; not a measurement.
{"formula": "MnNi2InN", "space_group": "P4/mmm", "property": "relaxed structure and formation energy", "method": {"name": "r²SCAN", "program": "dft", "known_error": "On magnetic metals in our tests, it missed measured formation enthalpies by 0.08 eV per atom and volumes by 2% on average. Its competing phases and elements may have used any of our builds. Put on one zero, their energies agreed within 0.13 meV per atom in nine of ten, but about one magnetic run in fifty ended in another state."}, "notes": ["A learned potential took the relaxation's first steps, and DFT finished it. No distortion of lower symmetry was looked for, except any that an order of spins or orbitals brings, so the crystal may be unstable against one.", "The hull is built from a list of measured and predicted phases of these elements, in the same method. Most of those were relaxed by a learned potential and then loosely by DFT, which in a few left the potential's cell as it was.", "In our tests the cohesive energies of 22 transition metals missed by 0.4 eV per atom on average, and a compound carries its elements' errors in proportion.", "The states at the Fermi level are averaged over about 0.1 eV.", "Our list of phases has no other structure of this formula, so none was compared.", "r²SCAN can give a metal moments that are too large, or that the real one lacks, and can choose the wrong order."], "values": {"formation_energy_eV_per_atom": -0.214, "energy_above_hull_meV_per_atom": 112, "cohesive_energy_eV_per_atom": 4.16, "band_gap_eV": 0.0, "states_at_fermi_level_per_eV_per_atom": 0.46, "unenhanced_sommerfeld_coefficient_mJ_per_K2_per_mol_of_atoms": 1.07, "density_g_per_cm3": 8.36, "volume_Å3_per_atom": 11.96, "magnetic_order": "antiferromagnetic", "kind_of_order_is_decided_in_this_method": true, "net_moment_μB_per_formula_unit": 0.0, "dimensions_of_bonding": 3, "is_polar": false, "nearest_neighbours_Å": {"Mn–N": 1.92, "Ni–N": 1.97, "Ni–In": 2.75}, "neighbours": {"Mn": "2 N at 1.92 Å (180° apart), 8 Ni at 2.75 Å and 4 In at 2.79 Å", "Ni": "2 N at 1.97 Å (180° apart), 4 Mn at 2.75 Å and 4 In at 2.75 Å", "In": "8 Ni at 2.75 Å and 4 Mn at 2.79 Å [cuboctahedron]", "N": "2 Mn at 1.92 Å and 4 Ni at 1.97 Å [NMn₂Ni₄ octahedron]"}, "shortest_distances_of_other_pairs_Å": {"Ni–Ni": 2.79, "Mn–Mn": 3.84, "In–In": 3.84}, "lowest_mixture_of_other_formulas": [{"formula": "NiMn2N2", "space_group": "I4/mmm", "share_of_atoms": 0.5, "formation_energy_eV_per_atom": -0.473, "structure_is_from": "the Materials Project"}, {"formula": "NiIn", "space_group": "P6/mmm", "share_of_atoms": 0.4, "formation_energy_eV_per_atom": -0.222, "structure_is_from": "the Materials Project"}, {"formula": "Ni", "share_of_atoms": 0.1}], "energy_above_that_mixture_meV_per_atom": 112}, "structure": {"cell": {"a": 3.946, "c": 3.841}, "sites": [["Mn", "1a", 0, 0, 0], ["Ni", "2e", 0, 0.5, 0.5], ["In", "1c", 0.5, 0.5, 0], ["N", "1b", 0, 0, 0.5]], "relaxed_in": "r²SCAN", "before_relaxation": {"source": "a calculated one from the Alexandria database", "space_group": "P4/mmm", "cell": {"a": 3.935, "c": 3.872}, "sites": [["Mn", "1a", 0, 0, 0], ["Ni", "2e", 0, 0.5, 0.5], ["In", "1c", 0.5, 0.5, 0], ["N", "1b", 0, 0, 0.5]]}}, "notes_on_the_results": {"notes": ["The formation energy is relative to antiferromagnetic δ-Mn (lower in r²SCAN than its usual form), ferromagnetic fcc Ni, tetragonal In and N₂ molecules."]}, "run_times": {"relaxation_and_ground_state": ["The learned potential PET-OMat, first guess at the structure, which DFT may not use (5 atoms): 8 s on 4 vCPUs (Intel Xeon).", "r²SCAN single point, 12 runs: from 7 s (5 atoms, 150 k-points, spin-polarised) to 30 s (10 atoms, 360 k-points, spin-polarised, light settings) on 4 vCPUs (Intel Xeon), summing to 3.2 min.", "r²SCAN single point (10 atoms, 810 k-points, spin-polarised): 11 s on 16 vCPUs (Intel Xeon).", "r²SCAN relaxation (5 atoms, 640 k-points, spin-polarised, 5 steps): 21 s on 4 vCPUs (Intel Xeon).", "r²SCAN relaxation, 2 runs (10 atoms, spin-polarised, 6 steps): 14 s (7×7×7 k-mesh) and 21 s (294 k-points) on 16 vCPUs (Intel Xeon).", "r²SCAN single point with band energies (10 atoms, 810 k-points, bands at 186 k-points, spin-polarised): 17 s on 16 vCPUs (AMD EPYC).", "Together these used 31 vCPU-minutes."]}}